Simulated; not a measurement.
{"formula": "InGaN2", "space_group": "I-42d", "property": "Bader charges", "method": {"name": "r²SCAN, with Bader's analysis of the density", "program": "our DFT code", "known_error": "In our tests on over 100 crystals, our DFT code's and VASP's mean charges of an element differed by 0.01 e in the median, and by about 0.3 e at most, in perchlorates, where our DFT code's match a calculation with all the electrons."}, "notes": ["A Bader charge is not an oxidation state: in a salt it's usually smaller, and in an alloy it also counts how the atoms share the space.", "Our own script averages the atoms' charges, and gives any maximum of the density on a bond between two like atoms of a non-metal or metalloid to those atoms."], "structure": {"cell": {"a": 4.77, "c": 9.366}, "sites": [["In", "4a", 0, 0, 0], ["Ga", "4b", 0, 0, 0.5], ["N", "8d", 0.2862, 0.25, 0.125]], "relaxed_in": "r²SCAN", "starting_structure": "a calculated one from the Alexandria database"}, "values": {"mean_charges_e": {"In": 1.53, "Ga": 1.64, "N": -1.59}, "mean_basin_volumes_Å3": {"In": 14.9, "Ga": 9.6, "N": 14.4}}, "ground_state": {"method": "r²SCAN", "program": "our DFT code", "energy_above_hull_meV_per_atom": 33, "magnetic_order": "none"}, "notes_on_the_results": {"notes": ["The remaining notes are on the crystal's structure and ground state.", "At its size, the gap in r²SCAN is typically 20 to 40% too narrow, by our tests, and can be under half the real one."]}, "run_times": {"this_property": ["Our DFT code, r²SCAN single point with Bader charges (8 atoms, 400 k-points): 15 s on 4 vCPUs (AMD EPYC)."]}}